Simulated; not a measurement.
{"formula": "CsNiIrF6", "space_group": "Imma", "property": "orbital make-up of the electronic states", "method": {"name": "r²SCAN+U (U = 2.4 eV on Ni), with Löwdin's projections of the states", "program": "our DFT code", "known_error": "In our tests on eleven compounds of Cr to Ni, VASP's U, which acts on other orbitals than our DFT code's, gave the d states 1 to 9 points more of the valence edge, in one made the lowest empty state another band's, and moved the d states' centre up by up to 0.4 eV and the anion's p down by up to 0.6 in the five where those were compared, while another choice of orbitals often changes a share by 10 to 60% of itself."}, "notes": ["Our DFT code projects the states on free atoms' orbitals, made orthogonal by Löwdin's method, and our own script averages over energy, so counts and shares are approximate.", "A shell's centre is the mean energy of the middle 80% of its filled states, over all its element's atoms, and its marks are the means around their 10% and 90% points. Its count includes its share of the bonds, so a formally empty shell has one too.", "What a shell has below the lowest energy that is counted, as in the 2s bands of N, O and F, is left out, so its count can be short.", "Energies are from the valence-band top, and states are counted down to −12 eV, or −17 for Cs 5p. A shell may have gaps between its marks, so its centre is a mean and needn't be a level. Weight in a distant band can pull a mark far out, and the centre too.", "The U lowers the filled states of the shell that it acts on and raises the empty ones, so these figures depend on its size.", "The shares of the highest filled and the lowest empty state are means over any states that are degenerate with them. Those within 0.3 eV can differ, since a flatter band nearby can outweigh that state.", "The rest of the states lies in shells that aren't named, such as most elements' outer s, or in no orbital, as between the atoms. Most metals' empty p shells aren't projected on, so their neighbours' counts and shares take in part of that weight.", "The empty d shell of Cs isn't projected on, so the other atoms' shares take in part of that weight.", "These states are calculated without spin–orbit coupling, which would split Cs 5p and Ir 5d.", "The remaining notes are on the crystal's structure and ground state.", "In our tests on five chlorides and bromides, the gap in r²SCAN with a U was up to 1.5 eV too narrow. We have tested no fluoride, whose gap may be several eV too narrow.", "With spin–orbit coupling a gap in r²SCAN+U is usually too narrow, so it needn't be nearer the real one than the gap without.", "r²SCAN+U can choose the wrong magnetic order, or give one to a crystal that really has none."], "structure": {"cell": {"a": 7.422, "b": 7.249, "c": 10.466}, "sites": [["Cs", "4e", 0, 0.25, 0.6069], ["Ni", "4c", 0.25, 0.25, 0.25], ["Ir", "4a", 0, 0, 0], ["F", "4e", 0, 0.25, 0.3119], ["F", "4e", 0, 0.25, 0.9152], ["F", "16j", 0.2035, 0.049, 0.1213]], "relaxed_in": "r²SCAN+U (U = 2.4 eV on Ni)", "starting_structure": "a guess, made by putting other elements into a known structure and scaling its cell"}, "values": {"filled_shells": {"Cs 5p": {"electrons_per_atom": 6.0, "centre_eV": -7.44, "lower_mark_eV": -7.8, "upper_mark_eV": -6.2}, "Ni 3d": {"electrons_per_atom": 8.1, "centre_eV": -3.12, "lower_mark_eV": -6.2, "upper_mark_eV": -1.7}, "Ir 5d": {"electrons_per_atom": 6.9, "centre_eV": -1.91, "lower_mark_eV": -7.2, "upper_mark_eV": -0.1}, "F 2p": {"electrons_per_atom": 5.6, "centre_eV": -5.11, "lower_mark_eV": -7.3, "upper_mark_eV": -2.8}}, "shares_within_0.3_eV_of_the_valence_band_top_percent": {"Ir 5d": 75, "F 2p": 22, "Ni 3d": 1, "the rest": 1}, "shares_within_0.3_eV_of_the_conduction_band_bottom_percent": {"Ir 5d": 71, "F 2p": 18, "the rest": 10}, "shares_of_the_highest_filled_state_percent": {"Ir 5d": 75, "F 2p": 24, "the rest": 1}, "shares_of_the_lowest_empty_state_percent": {"Ir 5d": 72, "F 2p": 17, "the rest": 11}}, "ground_state": {"method": "r²SCAN+U", "program": "our DFT code", "energy_above_hull_meV_per_atom": 27, "magnetic_order": "antiferromagnetic"}, "notes_on_the_results": {"notes": ["The highest energy at which Cs 5p holds most of the states is −7.29 eV, with no empty range between that and the next filled states."]}, "run_times": {"this_property": ["Our DFT code, r²SCAN+U single point with density of states (18 atoms, 5×5×5 k-mesh, 11×11×11 k-mesh for the density of states, spin-polarised): 4.3 min on 16 vCPUs (Intel Xeon)."]}}